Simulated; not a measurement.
{"formula": "LaTmO3", "space_group": "Pnma", "property": "surface energy and band edges", "of": {"face": "(0 1 0)", "termination": "half a plane of LaO, with O at 1.56 Å beneath it as cut"}, "method": {"name": "r²SCAN on a slab, with HSE06 for the band edges that are marked so", "program": "our DFT code", "known_error": "In our tests on ten faces, ionisation energies were on average 0.4 eV off in HSE06 and 0.8 in r²SCAN, and up to 1.1 and 1.7 too low (MgO), and seven faces' affinities 0.3 and 0.4 eV off on average, and up to 0.9 and 1.2; the surface energy is untested."}, "notes": ["The band edges are the crystal's own, and leave out the face's states in the gap.", "The cut leaves half of one plane on each side, and a face that ends in a whole plane can have very different values.", "The cut breaks 22.8 La–O (2.39 to 3.04 Å) and 5.7 Tm–O (2.24 Å) bonds per nm², for the two new faces together.", "The band edges leave out the 4f levels of Tm, which may really lie in the gap and set the ionisation energy or the affinity.", "The slab is bare and stoichiometric. A learned potential (PET-OMat) chose its cut and starting positions, from which r²SCAN relaxed it, with its middle held. A reconstruction may have been missed.", "The remaining notes are on the crystal's structure and ground state.", "Tm is calculated as trivalent, with its 4f electrons held in the core, so their moment and levels are left out. Its PAW file is pslibrary's, regenerated with an added f projector that was set by agreement with VASP.", "Tm's empty 4f level may really lie below the conduction band, and narrow the gap.", "The gap in r²SCAN is usually too narrow, unless a real 4f level lies inside it."], "caution": "Some of these results are doubtful; see the notes after them.", "structure": {"cell": {"a": 6.017, "b": 8.394, "c": 5.828}, "sites": [["La", "4c", 0.0487, 0.25, 0.4854], ["Tm", "4a", 0, 0, 0], ["O", "4c", 0.4485, 0.25, 0.6212], ["O", "8d", 0.196, 0.5645, 0.6944]], "relaxed_in": "r²SCAN", "starting_structure": "a calculated one from the Materials Project", "slab": {"atoms": 60, "thickness_A": 25.2, "surface_cell": {"a": 5.83, "b": 6.02, "gamma": 90.0}}}, "values": {"surface_energy_J_per_m2": 1.72, "ionisation_energy_eV": 4.13, "electron_affinity_eV": -0.9, "ionisation_energy_hse06_eV": 4.74, "electron_affinity_hse06_eV": -1.72, "gap_at_face_eV": 3.22, "filled_surface_states_above_valence_top_eV": 0.13, "empty_surface_states_below_conduction_bottom_eV": 1.68, "tensile_surface_stress_averaged_over_directions_N_per_m": 0.4, "outer_atoms_move_out_from_slab_middle_A": {"La": -0.05, "O": -0.06}}, "ground_state": {"method": "r²SCAN", "program": "our DFT code", "energy_above_hull_meV_per_atom": 0, "magnetic_order_without_4f_moments": "none"}, "notes_on_the_results": {"notes": ["The lowest of the face's empty states lies only 0.78 eV under the vacuum level, and so may reach well outside the face.", "Another cut of this face, which the learned potential puts about as low or lower, wasn't calculated to the end or failed a check.", "The remaining notes are on the crystal's structure and ground state.", "Learned potentials relaxed some other structures of this formula and put them higher, and DFT didn't calculate them, so one may still be lower."]}, "run_times": {"this_property": ["The learned potential PET-OMat, first guess at the structure, which DFT may not use (20 atoms): 7 s on 4 vCPUs (AMD EPYC).", "The learned potential PET-OMat, screening and relaxations of candidate slabs, 4 runs (at most 128 atoms): from 76 s (1 face) to 5.9 min (14 faces) on 16 vCPUs, summing to 11 min.", "Our DFT code, r²SCAN relaxation in a fixed cell, 5 runs (cell with vacuum): from 24 s (40 atoms, 6 k-points, 6 steps) to 2.8 min (120 atoms, 4 k-points, 7 steps) on 16 vCPUs (Intel Xeon), summing to 6.2 min.", "Our DFT code, r²SCAN relaxation in a fixed cell (80 atoms, 4 k-points, cell with vacuum, 8 steps): 5.0 min on 4 vCPUs (Intel Xeon Platinum 8488C).", "Our DFT code, r²SCAN single point, 7 runs: from 12 s (20 atoms, 48 k-points) to 2.4 min (80 atoms, 4 k-points, cell with vacuum) on 4 vCPUs, summing to 5.4 min.", "Our DFT code, r²SCAN single point, 8 runs: from 35 s (80 atoms, 4 k-points, cell with vacuum) to 3.7 min (60 atoms, 90 k-points, cell with vacuum) on 16 vCPUs (Intel Xeon), summing to 9.7 min.", "Our DFT code, r²SCAN single point with band energies, 3 runs (cell with vacuum): from 95 s (60 atoms, 12 k-points, bands at 22 k-points) to 3.4 min (120 atoms, 4 k-points, bands at 10 k-points) on 16 vCPUs (Intel Xeon), summing to 7.1 min.", "Our DFT code, r²SCAN single point with band energies, 2 runs (20 atoms, 24 k-points, bands at 1 k-point): 13 s each on 4 vCPUs (Intel Xeon).", "Our DFT code, HSE06 single point with band energies (20 atoms, 24 k-points, bands at 2 k-points): 94 s on 16 vCPUs (Intel Xeon).", "Our DFT code, HSE06 single point, 2 runs (40 atoms, 6 k-points, cell with vacuum): 9.8 to 15 min each on 16 vCPUs (Intel Xeon).", "Our DFT code, HSE06 single point (80 atoms, 4 k-points, cell with vacuum): 93 min on 32 vCPUs (Intel Xeon).", "Together these used 66 vCPU-hours.", "These runs were for 4 cuts of its faces together."]}}